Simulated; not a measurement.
{"step": "MoHCp(CO)3* → MoH(cyclo[CCHCHCHCH])(CO)3* + H*", "abbreviations": {"Cp": "cyclopentadienyl, C5H5"}, "face": "Mo(110)", "about": "Part of a network of reactions for the thermal atomic layer deposition of Mo on itself. The slab was cut from the crystal at rev-vdW-DF2's lattice (a = 3.149 Å), and is 6.7 Å thick, with its lowest 50% of atoms held. In rev-vdW-DF2's tests of this slab with Cl, CO and an adatom, a finer k-mesh than the energies' moved an energy of adsorption by up to 0.03 eV (1.5%), a wider cell (where the site was the same) by 0.02 eV (0.8%), and more held layers by 0.02 eV (0.9%), where the percentages are of those energies' mean size. ", "method": "Plane-wave PAW DFT in our DFT code. rev-vdW-DF2 made the structures and vibrations, from starts that learned potentials proposed, and r²SCAN+rVV10, optB88-vdW and RPBE are single points on those structures. optB88-vdW is close kin to rev-vdW-DF2, so their agreement shows little, and RPBE has no dispersion, so it binds large fragments too weakly. A star marks what is adsorbed. Each fragment is alone in its cell on a clean face, where a film that grows is crowded and rough. Energies are electronic, with no zero-point energy unless they say so. The slab is Mo100, with its lowest 50 atoms held, in a cell of 1.75 nm² by 25 Å, with a dipole correction. Its k-mesh is 2×2 shifted for structures and 3×3 for energies, which are extrapolated from a Gaussian smearing of 0.2 eV. Each energy had a search for lower electronic states. rev-vdW-DF2's also tested for a magnet, and the other methods have spin only where it found one. Wavenumbers are with the slab held still, so by the reduced mass the stretch of a bond to one of its atoms is too low, by up to about half where that atom is much the lighter. Reactants and products are each at their lowest found, and apart, from runs that aren't among those timed here. For a metal complex that any cycle doses, a whole silane, H2, O2, O3 and N2O, that is only among the forms in which it lands from the gas. Free molecules and solids were relaxed in rev-vdW-DF2 too, in cells and meshes of their own, and each method has one cutoff for them and the slab. Atoms count as bonded within 1.22 times the sum of their covalent radii plus 0.1 Å, and hollows of different stacking aren't told apart.", "search": "The learned potential PET-MAD began 18 scans and 40 guesses with the bonds half made, and refined the lowest, which it also tried at 24 other places. Another learned potential climbed from 32 copies of the lowest tops. DFT tried 3 of the lowest paths, and a lower one may exist. Moves between sites and conformers are taken to be faster than the step. One calculator jumped between all these structures, which is the likely cause of any warning on its trajectory's energy.", "known_errors": ["Against 15 barriers of small molecules on Ru, Rh, Ir and NiAl, derived from measurements (three are those of functionals that match molecular beams, one of them RPBE), the mean absolute error was 0.41 eV (46% of the mean size) in rev-vdW-DF2, 0.50 (55%) in r²SCAN+rVV10, 0.35 (39%) in optB88-vdW and 0.16 (18%) in RPBE. On average rev-vdW-DF2 put the 7 from the gas 0.56 eV (77%) too low, the 5 splittings on the surface 0.29 eV (31%) too low and the 3 recombinations 0.28 eV (22%) too high. In rev-vdW-DF2, 29 differences between them of over 0.2 eV (0.87 on average) were 58% off, and 86% had the right sign. So rev-vdW-DF2 missed our pass mark (0.2 eV and 25%, with differences under 50% off and 85% right in sign). RPBE met it. Trends between faces are barely tested. No measured case had a halogen, a precursor or a large ligand, or was on Mo or a silicide.", "In all 26 whole reactions that were checked against tabulated enthalpies (of metal halides, carbonyls and RuO₄), all four methods put the way from the gaseous precursor to the film too far uphill, by a mean 1.6 to 1.9 eV a molecule (47% to 57% of the mean size). Their spread doesn't show this error, and how it's shared among the steps is unknown.", "A random 162 steps were searched again on PET-MAD alone, about three times as hard and from another seed. In rev-vdW-DF2 its top was over 0.1 eV lower (about 14% of a typical barrier) in 24, and that much higher in 11. Only 10 of the lower ones were converged saddles that lead to the products, and those were at most 0.5 eV lower.", "As a test of the program alone, VASP made r²SCAN+rVV10 single points on the same structures for 1099 steps of smaller fragments without spin. Its barriers differed from our DFT code's by a mean 0.004 eV (0.6% of their mean size), and by at most 0.03."], "outcome": "The top is a saddle that was converged on DFT's forces, with a negative curvature along its mode. DFT relaxations from its two sides gave the structures before and after it. Those could stop at 0.05 eV/Å, so either may be a shelf and no true minimum.", "top_above_the_reactants_eV": {"rev-vdW-DF2": 1.72, "r²SCAN+rVV10": 1.82, "optB88-vdW": 1.82, "RPBE": 2.03, "range": "0.31 eV, 17% of their mean size (0.10 eV without RPBE)"}, "top_above_the_free_molecule_eV": {"rev-vdW-DF2": -3.75, "r²SCAN+rVV10": -4.16, "optB88-vdW": -3.42, "RPBE": -0.86, "range": "3.30 eV, 108% of their mean size (0.74 eV without RPBE)", "signs": "agree"}, "reaction_energy_eV": {"rev-vdW-DF2": -0.04, "r²SCAN+rVV10": -0.1, "optB88-vdW": 0.06, "RPBE": 0.2, "range": "0.30 eV, of values near zero (0.16 eV without RPBE)", "signs": "differ"}, "rates": {"about": "By transition-state theory, at kT/h over the highest in free energy of the top and the two sides, with no tunnelling, diffusion or count of equivalent paths. Where two fragments meet, a constant is per site, and is to be multiplied by both coverages. The adsorbate's atoms vibrate harmonically on a rigid slab, with imaginary modes and those under 50 cm⁻¹ raised to that, which understates the entropy of what is loosely bound.", "°C": [200, 300, 400], "forward": {"rev-vdW-DF2_zero_point_change_to_the_top_eV": -0.26, "rev-vdW-DF2_prefactor_over_the_top_at_300_°C_per_s": "2.3e+13", "log10_rate_constant_per_s": {"rev-vdW-DF2": [-2.4, 0.5, 2.5], "r²SCAN+rVV10": [-3.5, -0.4, 1.8], "optB88-vdW": [-3.4, -0.3, 1.8], "RPBE": [-5.7, -2.2, 0.2], "range": [3.3, 2.7, 2.3], "range_without_RPBE": [1.1, 0.9, 0.7]}}, "backward": {"rev-vdW-DF2_zero_point_change_to_the_top_eV": -0.01, "rev-vdW-DF2_prefactor_over_the_top_at_300_°C_per_s": "4.2e+12", "log10_rate_constant_per_s": {"rev-vdW-DF2": [-6.0, -2.8, -0.5], "r²SCAN+rVV10": [-7.8, -4.2, -1.7], "optB88-vdW": [-6.1, -2.8, -0.5], "RPBE": [-6.8, -3.4, -1.0], "range": [1.8, 1.4, 1.2], "range_without_RPBE": [1.8, 1.4, 1.2]}}, "from_the_gas": {"about": "Of an ideal gas that is trapped at every collision, and then either leaves or takes this step, on 15 sites a nm².", "collisions_per_site_and_s_at_10_Pa": [5100.0, 4700.0, 4300.0], "log10_chance_per_collision": {"rev-vdW-DF2": [0.0, 0.0, 0.0], "r²SCAN+rVV10": [0.0, 0.0, 0.0], "optB88-vdW": [0.0, 0.0, 0.0], "RPBE": [0.0, 0.0, 0.0], "range": [0.0, 0.0, 0.0], "range_without_RPBE": [0.0, 0.0, 0.0]}}}, "in_rev-vdW-DF2": {"apart": {"MoHCp(CO)3*": "Mo to 3 Mo; C to 3 Mo (×2); O to 2 Mo (×2); C to 2 Mo; O to 1 Mo; H to 1 Mo", "MoH(cyclo[CCHCHCHCH])(CO)3*": "Mo to 4 Mo; C to 2 Mo (×2); C to 1 Mo (×3); C to 3 Mo (×2); O to 2 Mo; O to 1 Mo; H to 2 Mo", "H*": "H to 3 Mo"}, "along_the_path": {"before": {"eV_against_the_top_on_the_structures_mesh": -0.45, "parting_C4–H5_Å": 1.13, "bonded": "Mo to 4 Mo; C to 2 Mo (×2); H to 1 Mo; C to 1 Mo; C to 3 Mo (×2); O to 2 Mo (×2)"}, "top": {"eV_against_the_top_on_the_structures_mesh": 0.0, "parting_C4–H5_Å": 1.54, "bonded": "Mo to 4 Mo; C to 1 Mo (×2); C to 2 Mo (×2); H to 1 Mo (×2); C to 3 Mo (×2); O to 2 Mo (×2)"}, "after": {"eV_against_the_top_on_the_structures_mesh": -0.81, "parting_C4–H5_Å": 2.65, "bonded": "Mo to 4 Mo; C to 1 Mo; C to 3 Mo (×3); H to 2 Mo; C to 2 Mo; H to 1 Mo; O to 2 Mo (×2)"}}, "at_the_top": {"bonds_to_the_slab_Å": {"Mo1–Mo(s)": [2.65, 2.72, 2.82, 3.34], "C2–Mo(s)": [2.63], "C4–Mo(s)": [2.11, 2.42], "H5–Mo(s)": [1.82], "C6–Mo(s)": [2.22, 2.45], "H7–Mo(s)": [2.14], "C8–Mo(s)": [2.69], "C12–Mo(s)": [2.13, 2.24, 2.37], "O13–Mo(s)": [2.15, 2.32], "C16–Mo(s)": [2.12, 2.23, 2.25], "O17–Mo(s)": [2.15, 2.31]}, "own_bonds_Å": {"Mo1–C2": 2.6, "C2–C4": 1.45, "C4–C6": 1.5, "C6–C8": 1.46, "Mo1–C10": 2.34, "C2–C10": 1.44, "C8–C10": 1.44, "Mo1–C12": 2.09, "C12–O13": 1.35, "Mo1–C14": 2.04, "C14–O15": 1.15, "Mo1–C16": 2.17, "C16–O17": 1.35, "Mo1–H18": 1.74}, "bader_charge_e": -2.98, "bader_charges_e": {"Mo1": 1.06, "C2": -0.15, "C4": -0.4, "C6": -0.33, "C8": -0.12, "C10": -0.16, "C12": -0.17, "O13": -1.07, "C14": 0.89, "O15": -1.11, "C16": -0.21, "O17": -1.06}, "work_function_eV": {"clean": 4.84, "with_it": 4.71}, "d_band_centre_of_the_bonded_atoms_when_clean_eV": -0.2, "largest_move_of_a_slab_atom_Å": 0.3, "wavenumbers_cm-1": "1081i 37 65 111 122 143 164 176 181 223 229 231 265 293 310 337 352 365 402 414 425 436 477 488 515 568 576 583 605 659 725 762 793 798 839 856 937 994 1024 1054 1058 1088 1102 1165 1254 1311 1331 1601 1727 1989 2544 3107 3117 3128", "structure_Å": "Mo1 0.00 0.00 2.13; C2 0.11 2.52 2.74; H3 1.13 2.74 3.08; C4 -0.60 3.31 1.76; H5 -0.56 4.85 1.73; C6 -2.06 3.01 1.91; H7 -2.76 3.88 2.14; C8 -2.12 1.90 2.85; H9 -3.05 1.48 3.25; C10 -0.84 1.72 3.47; H11 -0.70 1.37 4.49; C12 0.36 -1.94 1.44; O13 0.76 -3.17 1.79; C14 -1.10 -1.14 3.43; O15 -1.61 -1.86 4.17; C16 1.97 0.51 1.38; O17 3.27 0.49 1.76; H18 0.96 -0.45 3.51; Mo(s) -2.16 1.62 0.18; Mo(s) -1.33 -0.99 0.07; Mo(s) 0.60 1.86 0.24; Mo(s) 1.47 -0.93 -0.09; Mo(s) -0.29 4.40 -0.02; Mo(s) -3.16 4.20 0.06; Mo(s) -0.40 -3.48 0.01; Mo(s) 2.35 -3.52 0.14; Mo(s) 3.26 1.75 0.02; Mo(s) 4.22 -0.85 0.13"}}, "notes": ["Whatever has over nine atoms other than H is in a wider cell than the rest. Each energy is taken against its own cell's clean slab."], "doubts": ["Some of these results are doubtful; see the notes after them."], "notes_on_the_results": {"doubts": ["MoH(cyclo[CCHCHCHCH])(CO)3* has a ring that lies on the slab, and holds its Mo by only one carbon, so it's well on the way to splitting.", "On PET-MAD the molecule broke as it landed in 49 of 112 tries, so it probably also has a faster way to split than this one."]}, "run_times": ["a search for a fragment's poses with the learned potential PET-MAD (118 atoms): 1,747 s on 16 vCPUs (AMD EPYC).", "a search for a step's saddles with the learned potential PET-MAD (118 atoms): 2,793 s on 16 vCPUs (AMD EPYC).", "rev-vdW-DF2 search for a saddle and its ends in our DFT code, with the learned potential PET-MAD choosing the steps, 2 runs (118 atoms): 1,650 to 5,718 s each on 16 vCPUs (AMD EPYC).", "rev-vdW-DF2 relaxation of a slab in our DFT code (100 atoms): 112 s on 16 vCPUs (AMD EPYC).", "rev-vdW-DF2 single point on a slab in our DFT code, with a search for lower electronic states, 2 runs (100 atoms): 64 to 610 s each on 16 vCPUs (AMD EPYC).", "r²SCAN+rVV10 single point on a slab in our DFT code, with a search for lower electronic states, 2 runs (100 to 118 atoms): 253 to 574 s each on 16 vCPUs (AMD EPYC, Intel Xeon).", "optB88-vdW single point on a slab in our DFT code, with a search for lower electronic states, 2 runs (100 to 118 atoms): 78 to 223 s each on 16 vCPUs (AMD EPYC, Intel Xeon).", "RPBE single point on a slab in our DFT code, with a search for lower electronic states, 2 runs (100 to 118 atoms): 63 to 95 s each on 16 vCPUs (AMD EPYC).", "searches for saddles and their ends with a learned potential, and not DFT (118 atoms): 14 s on one shared H100.", "a run of our DFT code that needed more memory (118 atoms): 715 s on 16 vCPUs (AMD EPYC).", "rev-vdW-DF2 single point on a slab in our DFT code, with a search for lower electronic states (118 atoms): 258 s on 32 vCPUs (AMD EPYC).", "rev-vdW-DF2 force constants of an adsorbate by finite differences in our DFT code, 3 runs (118 atoms): 1,414 to 1,929 s each on 16 vCPUs (AMD EPYC, Intel Xeon)."]}